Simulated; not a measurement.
{"step": "SiH2OCH(CH3)2* → CH3CH(CH3)O* + SiH2*", "face": "C54-TiSi₂(131)", "about": "Part of a network of reactions for the thermal atomic layer deposition of TiSi2 on itself. The slab was cut from the crystal at rev-vdW-DF2's lattice (a = 4.805, b = 8.267, c = 8.541 Å), and is 7.5 Å thick, with its lowest 50% of atoms held and Si and Ti outermost. In rev-vdW-DF2 its surface energy is 10% above that of the lowest face that was tried, (111), at chemical potentials midway between those of the film's equilibria with its two neighbouring solids. In rev-vdW-DF2's tests of this slab with Cl, CO and an adatom, a finer k-mesh than the energies' moved an energy of adsorption by up to 0.01 eV (0.8%), a wider cell (where the site was the same) by 0.008 eV (0.5%), and more held layers by 0.01 eV (0.7%), where the percentages are of those energies' mean size. By rev-vdW-DF2's static energies this ending would take up more Si even at the film's Si-poor limit, so a lone fragment here binds to a face that would probably be partly covered. The film is taken to be this form of the crystal, though it may grow in another, or be amorphous.", "method": "Plane-wave PAW DFT in our DFT code. rev-vdW-DF2 made the structures and vibrations, from starts that learned potentials proposed, and r²SCAN+rVV10, optB88-vdW and RPBE are single points on those structures. optB88-vdW is close kin to rev-vdW-DF2, so their agreement shows little, and RPBE has no dispersion, so it binds large fragments too weakly. A star marks what is adsorbed. Each fragment is alone in its cell on a clean face, where a film that grows is crowded and rough. Energies are electronic, with no zero-point energy unless they say so. The slab is Ti24Si48, with its lowest 36 atoms held, in a cell of 1.11 nm² by 25 Å, with a dipole correction. Its k-mesh is 2×2 shifted for structures and 3×3 shifted for energies, which are extrapolated from a Gaussian smearing of 0.2 eV. Each energy had a search for lower electronic states. rev-vdW-DF2's also tested for a magnet, and the other methods have spin only where it found one. Wavenumbers are with the slab held still, so by the reduced mass the stretch of a bond to one of its atoms is too low, by up to about half where that atom is much the lighter. Reactants and products are each at their lowest found, and apart, from runs that aren't among those timed here. Atoms count as bonded within 1.22 times the sum of their covalent radii plus 0.1 Å, and hollows of different stacking aren't told apart.", "search": "The learned potential PET-MAD began 18 scans and 40 guesses with the bonds half made, and refined the lowest, which it also tried at 24 other places. Another learned potential climbed from 32 copies of the lowest tops. DFT tried 3 of the lowest paths, and a lower one may exist. Moves between sites and conformers are taken to be faster than the step. One calculator jumped between all these structures, which is the likely cause of any warning on its trajectory's energy.", "known_errors": ["Against 15 barriers of small molecules on Ru, Rh, Ir and NiAl, derived from measurements (three are those of functionals that match molecular beams, one of them RPBE), the mean absolute error was 0.41 eV (46% of the mean size) in rev-vdW-DF2, 0.50 (55%) in r²SCAN+rVV10, 0.35 (39%) in optB88-vdW and 0.16 (18%) in RPBE. On average rev-vdW-DF2 put the 7 from the gas 0.56 eV (77%) too low, the 5 splittings on the surface 0.29 eV (31%) too low and the 3 recombinations 0.28 eV (22%) too high. In rev-vdW-DF2, 29 differences between them of over 0.2 eV (0.87 on average) were 58% off, and 86% had the right sign. So rev-vdW-DF2 missed our pass mark (0.2 eV and 25%, with differences under 50% off and 85% right in sign). RPBE met it. Trends between faces are barely tested. No measured case had a halogen, a precursor or a large ligand, or was on Mo or a silicide.", "A random 162 steps were searched again on PET-MAD alone, about three times as hard and from another seed. In rev-vdW-DF2 its top was over 0.1 eV lower (about 14% of a typical barrier) in 24, and that much higher in 11. Only 10 of the lower ones were converged saddles that lead to the products, and those were at most 0.5 eV lower.", "As a test of the program alone, VASP made r²SCAN+rVV10 single points on the same structures for 1099 steps of smaller fragments without spin. Its barriers differed from our DFT code's by a mean 0.004 eV (0.6% of their mean size), and by at most 0.03."], "outcome": "The top is a saddle that was converged on DFT's forces, with a negative curvature along its mode. DFT relaxations from its two sides gave the structures before and after it. Those could stop at 0.05 eV/Å, so either may be a shelf and no true minimum.", "top_above_the_reactants_eV": {"rev-vdW-DF2": 0.21, "r²SCAN+rVV10": 0.27, "optB88-vdW": 0.22, "RPBE": 0.19, "range": "0.08 eV, 36% of their mean size (0.06 eV without RPBE)"}, "reaction_energy_eV": {"rev-vdW-DF2": -0.35, "r²SCAN+rVV10": -0.32, "optB88-vdW": -0.35, "RPBE": -0.49, "range": "0.17 eV, 45% of their mean size (0.03 eV without RPBE)", "signs": "agree"}, "rates": {"about": "By transition-state theory, at kT/h over the highest in free energy of the top and the two sides, with no tunnelling, diffusion or count of equivalent paths. Where two fragments meet, a constant is per site, and is to be multiplied by both coverages. The adsorbate's atoms vibrate harmonically on a rigid slab, with imaginary modes and those under 50 cm⁻¹ raised to that, which understates the entropy of what is loosely bound.", "°C": [200, 300, 400], "forward": {"rev-vdW-DF2_zero_point_change_to_the_top_eV": -0.03, "rev-vdW-DF2_prefactor_over_the_top_at_300_°C_per_s": "5.8e+12", "log10_rate_constant_per_s": {"rev-vdW-DF2": [10.8, 11.2, 11.5], "r²SCAN+rVV10": [10.2, 10.7, 11.0], "optB88-vdW": [10.7, 11.1, 11.4], "RPBE": [11.1, 11.4, 11.7], "range": [0.9, 0.7, 0.7], "range_without_RPBE": [0.6, 0.5, 0.5]}}, "backward": {"rev-vdW-DF2_zero_point_change_to_the_top_eV": -0.01, "rev-vdW-DF2_prefactor_over_the_top_at_300_°C_per_s": "3.1e+12", "log10_rate_constant_per_s": {"rev-vdW-DF2": [6.6, 7.6, 8.3], "r²SCAN+rVV10": [6.3, 7.4, 8.1], "optB88-vdW": [6.4, 7.5, 8.2], "RPBE": [5.3, 6.6, 7.5], "range": [1.3, 1.0, 0.8], "range_without_RPBE": [0.3, 0.2, 0.2]}}}, "in_rev-vdW-DF2": {"apart": {"SiH2OCH(CH3)2*": "O to 1 Ti; Si to 3 Si and 2 Ti; H to 1 Ti", "CH3CH(CH3)O*": "O to 1 Ti", "SiH2*": "Si to 3 Si and 2 Ti; H to 1 Ti"}, "along_the_path": {"before": {"eV_against_the_top_on_the_structures_mesh": -0.21, "parting_O11–Si12_Å": 1.79, "bonded": "O to 1 Ti; Si to 3 Si and 2 Ti; H to 1 Ti"}, "top": {"eV_against_the_top_on_the_structures_mesh": 0.0, "parting_O11–Si12_Å": 2.22, "bonded": "O to 1 Ti; Si to 3 Si and 2 Ti; H to 1 Ti"}, "after": {"eV_against_the_top_on_the_structures_mesh": -0.39, "parting_O11–Si12_Å": 3.22, "bonded": "O to 1 Ti; Si to 3 Si and 2 Ti; H to 1 Ti"}}, "at_the_top": {"bonds_to_the_slab_Å": {"O11–Ti(s)": [1.9], "Si12–Si(s)": [2.48, 2.49, 2.51], "Si12–Ti(s)": [2.68, 2.88], "H14–Ti(s)": [1.88]}, "own_bonds_Å": {"C1–C5": 1.52, "C5–C7": 1.52, "C5–O11": 1.44, "O11–Si12": 2.22, "Si12–H13": 1.5, "Si12–H14": 1.7}, "bader_charge_e": -0.58, "bader_charges_e": {"C1": 0.02, "C5": 0.49, "C7": 0.02, "O11": -1.18, "Si12": 1.27}, "work_function_eV": {"clean": 4.38, "with_it": 4.11}, "d_band_centre_of_the_bonded_atoms_when_clean_eV": 0.95, "largest_move_of_a_slab_atom_Å": 0.2, "wavenumbers_cm-1": "205i 41 52 67 128 172 234 241 250 268 319 401 416 465 492 610 771 831 904 916 936 1092 1120 1139 1150 1314 1317 1325 1346 1362 1426 1427 1438 1448 2079 2892 2929 2936 3001 3006 3014 3020", "structure_Å": "C1 0.00 0.00 3.59; H2 0.30 -0.12 4.64; H3 0.87 -0.22 2.95; H4 -0.30 1.05 3.43; C5 -1.14 -0.95 3.25; H6 -2.02 -0.71 3.89; C7 -0.78 -2.41 3.41; H8 0.08 -2.67 2.77; H9 -1.62 -3.06 3.14; H10 -0.50 -2.62 4.46; O11 -1.56 -0.70 1.90; Si12 -3.61 -1.19 1.19; H13 -3.97 -0.66 2.55; H14 -4.02 -2.77 1.69; Ti(s) -1.10 -0.28 0.10; Si(s) -2.48 -2.26 -0.74; Si(s) -5.42 -1.00 -0.55; Si(s) -3.68 0.93 -0.12; Ti(s) -4.63 -3.37 0.01"}}, "run_times": ["a search for a fragment's poses with the learned potential PET-MAD (86 atoms): 1,076 s on 16 vCPUs (Intel Xeon).", "a search for a step's saddles with the learned potential PET-MAD (86 atoms): 525 s on 16 vCPUs (AMD EPYC).", "rev-vdW-DF2 search for a saddle and its ends in our DFT code, with the learned potential PET-MAD choosing the steps, 2 runs (86 atoms): 341 to 554 s each on 16 vCPUs (AMD EPYC, Intel Xeon).", "rev-vdW-DF2 relaxation of a slab in our DFT code (72 atoms): 31 s on 16 vCPUs (AMD EPYC).", "rev-vdW-DF2 single point on a slab in our DFT code, with a search for lower electronic states, 3 runs (72 to 86 atoms): 14 to 344 s each on 16 vCPUs (AMD EPYC).", "r²SCAN+rVV10 single point on a slab in our DFT code, with a search for lower electronic states, 2 runs (72 to 86 atoms): 104 to 114 s each on 16 vCPUs (AMD EPYC).", "optB88-vdW single point on a slab in our DFT code, with a search for lower electronic states, 2 runs (72 to 86 atoms): 31 to 56 s each on 16 vCPUs (AMD EPYC).", "RPBE single point on a slab in our DFT code, with a search for lower electronic states, 2 runs (72 to 86 atoms): 38 to 40 s each on 16 vCPUs (Intel Xeon).", "searches for saddles and their ends with a learned potential, and not DFT (86 atoms): 11 s on one shared H100.", "rev-vdW-DF2 force constants of an adsorbate by finite differences in our DFT code, 3 runs (86 atoms): 520 to 1,122 s each on 16 vCPUs (Intel Xeon)."]}